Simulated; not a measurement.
{"film": "amorphous InGaZnO₄ (cooled at 3 K/ps)", "defect": "one added H", "method": "Plane-wave PAW DFT in VASP 6.6.1, with the potentials In_d, Ga_d_GW, Zn, O and H, at 450 eV, in a periodic amorphous cell of about 72 metal atoms, made self-consistent at the one k-point (¼, ¼, ¼). Each run begins with a rough one in PBEsol, which in a charged cell gives a BRMIX warning, as it starts from neutral atoms. Every run is a single point at a structure that r²SCAN relaxed in our DFT code, in a cell that a learned potential had quenched. A defect's structure is a minimum from a search about one site. It needn't be the lowest there, nor its charge the stable one. The cell has one defect for about 100 O, and a uniform background cancels any charge. Its O are matched to the perfect film's by the least movement, which also names any vacant site, and a distance from the defect is from the nearest of that site and its H. r²SCAN and LAK are meta-GGAs, and HSE06 is a screened hybrid. A shift is a core electron's binding energy, as XPS sees it, less its element's mean in the perfect cell. An initial-state shift has no hole, and is that of the depth of r²SCAN's 1s level, for the metals too. A shift with the hole comes from the cost in total energy of taking an electron from one atom's O 1s, In 3d, Ga 2p or Zn 2p shell and out of the cell, while the valence electrons relax, without spin, and the atoms and the other core electrons are held. That cost less the 1s level's depth is set against its mean over eight O, or two atoms of that metal, drawn at random from the perfect cell, and the difference is added to the initial-state shift. A defect's cell is aligned with the perfect one on the levels of the half of the atoms that lie furthest from the defect. The atoms described are any hydroxyl's O, the nearest metal to any H on metal and, where electrons are trapped, the nearby metal or pair of metals whose spheres gain most s electrons in r²SCAN. Beside an H, those must also match the metals that hold the electrons in our DFT code. If that leaves no O or no metal, the most changed one is added, which is that within 4 Å whose 1s level the defect moves most, up or down. In, Ga and Zn count as bonded to O within 2.65, 2.35 and 2.5 Å, and to H within 2.45, 2.2 and 2.25, and H to O within 1.3.", "film's_making": "The film is modelled by 8 cubic, periodic and stoichiometric cells of 168 atoms, with no surface and no hydrogen of their own. A learned potential cooled each from a melt, at 3 K/ps from 1,900 to 700 K, at no pressure. r²SCAN relaxed the cells to zero pressure, though a cube keeps a shear stress of about 1 GPa, and aged them: it put a vacancy (neutral, and +2) or a proton at each O, or a hydride beside each metal atom, relaxed, undid that and relaxed again, and kept any form that was over 0.04 eV lower with no O–O or metal–metal bond. A wider search can still find lower ones. A sputtered or ALD film isn't made so, and its structure may differ.", "known_errors": "An initial-state shift can have the wrong sign beside a defect: in our first 450 or so defects, r²SCAN's hole added 0.4 to 1.0 eV at a hydroxyl, and took 0.3 to 1.0 eV from a metal with trapped electrons, 0.2 ± 0.1 from a hydride's metal and 0.1 ± 0.2 from an O beside a vacancy. Beside a charged defect that was alone, with no free carriers, the shifts would be roughly 0.2 eV higher for each positive charge and lower for each negative one, which can be 100% of them, and that isn't added. The few drawn atoms leave the zero of the shifts with a hole unsure by about 0.04 eV, or 8% of a shift of 0.5 eV. In five defects' cells, a cutoff of 600 eV or four k-points moved r²SCAN's shifts by at most 0.01 eV, or 2% of their mean size. Between gases, such shifts were within about 5% of those of PySCF with all electrons, though each metal had only two or three gases. No larger cell was tried, and no second code has repeated a film.", "lab_check": "Against hydroxyls' measured O 1s shifts in eight crystalline hydroxides and oxyhydroxides, r²SCAN's were 14% (0.16 eV) off on average, mostly too small, which passes our bar of 25%. LAK's and HSE06's were 12% off. In amorphous InGaZnO₄, ZnGa₂O₄ and ZnAl₂O₄, seven separations of O 1s from a metal's line, less the same in that metal's own oxide, were 92% (0.23 eV) off in r²SCAN, which misses that bar, though the sources themselves scatter by 0.1 to 0.3 eV. The shifts of metal–metal bonds in GaSe and InSe had the right sign and were 33% too small, but are too few for a test. No shift at a vacancy or a hydride was checked.", "series": "XPS shifts: added H atoms in amorphous InGaZnO₄ (cooled at 3 K/ps)", "cell": {"name": "cell 6, site 88", "atoms_with_no_defect": "In24 Ga24 Zn24 O96", "side_Å": 12.9, "film's_density_g/cm³": 5.88}, "charge": "+1", "hydrogen_is": "a hydroxyl", "atoms_within_4_Å_of_the_defect_or_described_below,_by_their_numbers_in_this_cell,_xyz_in_Å": "H 168: 0.00 0.00 0.00; O 164: 0.06 0.83 0.59; O 125: -0.35 -1.32 -0.70; Ga 31: -0.05 -0.09 2.24; Zn 63: -1.34 1.99 -0.30; Zn 59: -2.18 -1.05 0.06; Zn 65: 1.74 1.83 -0.27; O 97: 1.70 0.57 -1.79; In 20: 0.01 -0.46 -2.63; O 166: -1.49 -1.14 1.91; O 103: 1.51 -1.09 1.93; In 21: 1.31 -2.34 0.15; O 159: -2.84 0.77 -0.31; O 88: 0.24 3.04 -0.97; O 123: -1.49 1.09 -2.73; O 156: 2.68 1.51 1.44; Ga 47: 3.14 -0.19 1.99; O 76: -1.14 3.32 1.28; O 98: -0.45 1.12 3.56; O 83: 2.87 -2.08 -1.38; Ga 46: 3.15 -0.46 -2.21", "atoms": [{"line": "O 1s of atom 164", "is": "a hydroxyl's O", "neighbours_(and_how_many_O_each_metal_has)": "Ga at 1.89 Å (4 O), Zn at 2.03 Å (4 O), Zn at 2.13 Å (5 O); H at 1.018 Å", "from_the_defect_Å": 1.02, "in_the_perfect_film": "Ga at 1.82 Å (4 O), Zn at 1.98 Å (4 O), Zn at 2.02 Å (5 O), Zn at 2.11 Å (5 O)", "moved_from_there_Å": 0.71, "initial-state_shift_in_r²SCAN_eV": 0.38, "of_which_the_change_from_the_perfect_film_eV": 0.99, "shift_with_the_hole_eV": {"r²SCAN": 1.03, "LAK": 1.12, "HSE06": 1.05}}, {"line": "Ga 2p of atom 31", "is": "the most changed metal within 4 Å", "neighbours": "O at 1.82, 1.84, 1.88 and 1.89 Å; nearest metal Zn at 3.11 Å", "from_the_defect_Å": 2.24, "in_the_perfect_film": "O at 1.81, 1.82, 1.88 and 1.88 Å; nearest metal Zn at 2.88 Å", "moved_from_there_Å": 0.04, "initial-state_shift_in_r²SCAN_eV": 0.22, "of_which_the_change_from_the_perfect_film_eV": 0.44, "shift_with_the_hole_eV": {"r²SCAN": 0.26, "LAK": 0.24, "HSE06": 0.29}}], "other_atoms_within_4_Å": {"columns": "the atom (and its neighbours), its distance from the defect in Å, its initial-state shift in r²SCAN, and the change in that from the perfect film, in eV", "rows": ["O 125 (In2Zn) 1.54 -0.04 0.37", "Zn 63 (4 O) 2.42 0.12 0.17", "Zn 59 (4 O) 2.42 -0.10 0.24", "Zn 65 (5 O) 2.54 -0.18 0.26", "O 97 (InGaZn) 2.54 -0.24 0.05", "In 20 (5 O) 2.67 -0.04 0.17", "O 166 (InGaZn) 2.68 -0.22 0.07", "O 103 (InGa2) 2.68 0.57 0.11", "In 21 (5 O) 2.68 0.47 0.14", "O 159 (Ga2Zn2, was GaZn2) 2.96 -0.12 0.10", "O 88 (In2Zn2) 3.20 -0.03 0.20", "O 123 (In2Ga) 3.29 -0.06 0.16", "O 156 (Ga2Zn) 3.39 0.41 0.31", "Ga 47 (4 O) 3.73 0.22 0.12", "O 76 (InZn3) 3.73 0.11 0.45", "O 98 (Ga2Zn2) 3.76 0.49 0.46", "O 83 (InGaZn) 3.80 0.27 0.08", "Ga 46 (4 O) 3.88 0.01 0.04"]}, "initial-state_shifts_in_r²SCAN_of_the_cell's_95_O_other_than_a_hydroxyl's": {"mean_change_from_the_perfect_film_of_the_11_within_4_Å_eV": 0.21, "greatest_eV": {"here": 0.96, "at_the_same_sites_in_the_perfect_film": 0.91}, "number_over_+0.8_eV": {"here": 3, "at_the_same_sites_in_the_perfect_film": 2}}, "rough_addition_to_the_shifts_beside_the_defect_if_it_were_alone,_with_no_background_or_free_carriers,_as_a_point_charge_in_the_film's_calculated_static_permittivity_eV": 0.2, "mean_seconds_for_one_hole_on_16_vCPUs,_with_the_last_two_starting_from_r²SCAN's_orbitals": {"the start in PBEsol": 230, "r²SCAN": 486, "LAK": 530, "HSE06": 3242}, "run_times": ["r²SCAN ground state, with core levels and field gradients, in VASP, 2 runs (168 to 169 atoms): 442 to 799 s each on 16 vCPUs (AMD EPYC).", "single points with a core hole in r²SCAN, then LAK, then HSE06, in VASP, 2 runs (169 atoms): 3,892 to 5,087 s each on 16 vCPUs (AMD EPYC).", "LAK ground state, with core levels and field gradients, in VASP (169 atoms): 854 s on 16 vCPUs (Intel Xeon).", "HSE06 ground state, with core levels and field gradients, in VASP (169 atoms): 4,490 s on 16 vCPUs (AMD EPYC)."]}